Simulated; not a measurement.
{"material": "amorphous Sn₆₄Ge₂₁In₁₅ oxide", "family": "amorphous oxide semiconductors", "design": {"base": "Sn", "second": "In", "second_percent": 15, "third": "Ge", "third_percent": 21, "fourth": null, "fourth_percent": 0}, "nominal_atomic_percent": {"Ge": 7.18, "In": 5.13, "O": 65.81, "Sn": 21.88}, "method": "One cell of this glass, which learned potentials quenched from the melt and DFT then relaxed. One cell's values scatter about the glass's. Springs kept the hot anions from pairing. So fast a quench leaves more disorder than a real glass has, and the composition may really crystallise or unmix. VASP then calculated the cells in r²SCAN+rVV10 at one k-point, without spin. A cell counts as relaxed if no force is over 0.15 eV/Å. A learned potential proposes how the ions follow a strain or a field, and directions in which it slides are pinned. That can leave one cell's modulus a fifth too high. The moduli are Voigt's averages, an upper bound. Neighbours are counted within 1.32 times the cation's usual distance to its three nearest anions, and their means are over the cations. The mean bond length averages each kind of bond's median. The formation energy is from the elements' crystals and molecules, whose runs had their own cutoff and k-meshes, with no correction. The electrons' responses are plain r²SCAN's. ε∞ is from our DFT code, by perturbation theory on a 3×3×3 mesh, with the cells as VASP had relaxed them. The ions' part of κ is VASP's, with Born charges from a finite field at one k-point. The spectrum is VASP's, of independent electrons on a 3×3×3 mesh, with the empty bands raised by HSE06's shift. Tauc's line is fitted where α is 30,000 to 200,000 per cm, and no gap is given where it ends well below the cells' lowest transitions. The index is at 633 nm, from our DFT code's ε∞, with that spectrum's dispersion.", "check_against_measurements": {"summary": "Against measurements on dense films and bulk glasses of oxides and oxynitrides, this method's mean error, and its root-mean-square error in a change, were: density 1% low and 5% (45 cases); Young's modulus 18% low and 21% (29 cases); index 1% high and 3% (34 cases); dielectric constant κ 3% low and 37% (76 cases); Tauc gap 13% low and 23% (31 cases, and 1 with no value). Over amorphous materials of all sorts, they were 1% high and 2% for 50 bond lengths, and 1% high and 13% for 53 coordination numbers. No formation energy or thermal conductivity was compared. Those cases had ε∞ from VASP's finite field at one k-point, so the index and κ with our DFT code's ε∞ haven't been compared with measurements.", "properties": {"density": {"bar": "met", "least_change_taken_as_resolved": "12%"}, "Young's modulus": {"bar": "missed, with an error in a change of 21% (23% among films), against a bar of 11% and 64% for predicting no change", "least_change_taken_as_resolved": "26%"}, "refractive index": {"bar": "missed, with an error in a change of 4.1% among films, against a bar of 3.5% and 19% for predicting no change", "least_change_taken_as_resolved": "7%"}, "dielectric constant κ": {"bar": "missed, with an error in a change of 37% (45% among films), against a bar of 15% and 90% for predicting no change", "least_change_taken_as_resolved": "57%"}, "mean bond length": {"bar": "missed, with an error in a change of 2.7% among films, against a bar of 2% and 22% for predicting no change", "least_change_taken_as_resolved": "4%"}, "mean coordination number": {"bar": "missed, with an error in a change of 13% (15% among films), against a bar of 10% and 69% for predicting no change", "least_change_taken_as_resolved": "17%"}}}, "atoms_in_the_cell": {"Ge": 7, "In": 6, "O": 67, "Sn": 22}, "density_g_per_cm3": 6.224, "youngs_modulus_gpa": 108.257, "mean_coordination": 5.629, "mean_bond_length_angstrom": 2.037, "formation_energy_ev_per_atom": -1.725, "static_dielectric_constant": 14.357, "refractive_index": 2.087, "bulk_modulus_gpa": 108.187, "shear_modulus_gpa": 40.6, "electronic_dielectric_constant": 4.149, "hse06_gap_between_levels_at_gamma_ev": 2.426, "failures": [], "structure_from_the_learned_potential": {"cubic_cell_side_angstrom": 10.925, "positions_angstrom": {"Ge": [[4.554, 10.014, 7.615], [3.726, 3.181, 1.378], [2.068, 5.273, 2.981], [8.451, 6.309, 7.35], [7.525, 8.84, 8.892], [1.996, 4.071, 7.245], [0.332, 2.551, 3.689]], "In": [[1.717, 5.058, 10.422], [4.78, 6.295, 6.65], [10.14, 7.912, 10.203], [9.239, 9.456, 5.751], [5.429, 4.493, 9.841], [0.265, 2.143, 0.45]], "O": [[7.327, 1.216, 9.352], [3.303, 6.805, 2.501], [2.561, 7.085, 10.43], [5.799, 8.992, 8.911], [0.543, 4.906, 6.753], [4.834, 2.705, 10.897], [10.897, 6.02, 9.653], [10.677, 3.325, 9.608], [9.726, 7.438, 6.665], [7.368, 4.284, 10.757], [3.369, 9.38, 0.642], [5.548, 7.273, 0.374], [4.347, 1.753, 5.353], [1.896, 6.246, 4.437], [6.455, 10.564, 3.16], [8.03, 0.269, 5.387], [1.412, 8.771, 2.972], [5.755, 4.171, 2.18], [9.918, 0.831, 10.221], [10.04, 10.424, 4.052], [8.847, 5.215, 5.656], [5.211, 3.089, 8.32], [3.523, 8.538, 8.012], [9.152, 2.033, 7.4], [4.152, 9.464, 3.339], [4.308, 7.654, 5.232], [0.296, 8.749, 0.804], [5.861, 4.919, 5.36], [1.024, 9.222, 9.231], [6.028, 7.071, 3.293], [0.472, 4.311, 3.327], [1.971, 3.333, 0.787], [1.387, 7.865, 6.156], [7.66, 1.666, 1.515], [6.974, 2.575, 6.34], [1.567, 2.348, 6.997], [5.518, 0.604, 7.739], [1.299, 0.301, 1.143], [8.339, 7.292, 8.893], [10.851, 10.721, 7.124], [8.109, 2.665, 3.78], [7.77, 8.319, 4.613], [1.851, 1.793, 3.903], [8.526, 4.802, 8.204], [8.162, 5.25, 2.979], [3.958, 4.932, 0.481], [5.004, 6.186, 8.689], [3.349, 4.12, 2.939], [1.082, 5.999, 1.579], [2.641, 4.373, 8.793], [8.142, 9.846, 7.602], [9.145, 6.509, 0.582], [1.985, 10.111, 5.233], [9.662, 3.96, 1.141], [5.546, 9.709, 6.181], [6.952, 6.861, 6.594], [2.984, 0.013, 7.297], [6.015, 10.873, 0.274], [10.491, 2.514, 5.221], [1.49, 1.319, 9.548], [3.446, 4.518, 6.287], [3.904, 1.527, 2.081], [8.419, 9.337, 10.302], [8.977, 10.402, 1.754], [3.924, 10.769, 9.532], [10.152, 6.908, 3.832], [10.419, 1.629, 2.452]], "Sn": [[1.517, 9.497, 7.288], [4.356, 7.755, 9.793], [0.017, 10.19, 2.291], [2.631, 8.329, 4.468], [10.809, 1.524, 8.383], [0.135, 6.361, 5.513], [7.474, 0.83, 7.272], [5.079, 6.036, 1.855], [7.36, 6.239, 4.564], [5.107, 3.261, 6.284], [2.092, 10.547, 10.348], [9.987, 5.75, 2.219], [2.53, 1.104, 5.607], [8.29, 0.651, 3.351], [2.081, 7.893, 1.274], [8.137, 0.307, 0.077], [5.3, 1.296, 9.636], [5.854, 8.978, 4.38], [4.814, 10.732, 1.878], [8.74, 3.187, 5.691], [9.278, 4.789, 10.093], [7.633, 3.618, 1.832]]}}, "structure_relaxed_by_dft": {"cubic_cell_side_angstrom": 10.92, "positions_angstrom": {"Ge": [[4.554, 10.023, 7.606], [3.711, 3.174, 1.372], [2.073, 5.267, 2.982], [8.446, 6.302, 7.34], [7.509, 8.835, 8.89], [1.992, 4.068, 7.242], [0.333, 2.556, 3.691]], "In": [[1.695, 5.048, 10.416], [4.765, 6.283, 6.653], [10.126, 7.914, 10.189], [9.246, 9.445, 5.75], [5.42, 4.505, 9.838], [0.25, 2.141, 0.461]], "O": [[7.34, 1.225, 9.352], [3.298, 6.796, 2.494], [2.544, 7.065, 10.412], [5.78, 8.995, 8.899], [0.536, 4.9, 6.738], [4.843, 2.708, 10.898], [10.88, 6.025, 9.635], [10.673, 3.331, 9.603], [9.725, 7.437, 6.663], [7.364, 4.281, 10.755], [3.378, 9.342, 0.61], [5.544, 7.267, 0.362], [4.342, 1.753, 5.333], [1.903, 6.242, 4.441], [6.462, 10.569, 3.167], [8.036, 0.269, 5.384], [1.436, 8.777, 2.965], [5.765, 4.183, 2.191], [9.916, 0.829, 10.214], [10.06, 10.406, 4.065], [8.85, 5.221, 5.652], [5.201, 3.103, 8.31], [3.503, 8.549, 8.004], [9.16, 2.026, 7.398], [4.165, 9.44, 3.311], [4.319, 7.647, 5.234], [0.261, 8.711, 0.829], [5.858, 4.907, 5.337], [1.022, 9.229, 9.245], [6.023, 7.081, 3.282], [0.468, 4.319, 3.34], [1.958, 3.324, 0.789], [1.384, 7.857, 6.155], [7.657, 1.673, 1.516], [6.975, 2.575, 6.341], [1.553, 2.345, 6.992], [5.531, 0.613, 7.736], [1.288, 0.283, 1.146], [8.317, 7.281, 8.886], [10.859, 10.706, 7.126], [8.107, 2.675, 3.787], [7.768, 8.305, 4.626], [1.849, 1.781, 3.906], [8.521, 4.786, 8.192], [8.169, 5.262, 2.985], [3.945, 4.928, 0.487], [4.977, 6.198, 8.694], [3.346, 4.096, 2.946], [1.08, 5.989, 1.574], [2.639, 4.368, 8.795], [8.135, 9.836, 7.597], [9.14, 6.51, 0.575], [2.032, 10.094, 5.231], [9.662, 3.961, 1.149], [5.521, 9.743, 6.151], [6.93, 6.844, 6.597], [2.978, 0.031, 7.311], [6.024, 10.864, 0.273], [10.484, 2.511, 5.225], [1.499, 1.333, 9.555], [3.443, 4.508, 6.278], [3.879, 1.497, 2.043], [8.411, 9.336, 10.298], [8.974, 10.392, 1.764], [3.93, 10.792, 9.54], [10.168, 6.932, 3.819], [10.405, 1.629, 2.458]], "Sn": [[1.532, 9.478, 7.297], [4.33, 7.772, 9.796], [0.018, 10.165, 2.3], [2.644, 8.316, 4.459], [10.817, 1.528, 8.38], [0.134, 6.362, 5.504], [7.485, 0.831, 7.27], [5.076, 6.037, 1.851], [7.34, 6.233, 4.563], [5.109, 3.255, 6.273], [2.104, 10.556, 10.347], [9.984, 5.763, 2.215], [2.528, 1.098, 5.611], [8.295, 0.66, 3.356], [2.067, 7.878, 1.261], [8.137, 0.309, 0.085], [5.316, 1.311, 9.627], [5.859, 8.974, 4.377], [4.831, 10.72, 1.877], [8.739, 3.196, 5.701], [9.267, 4.785, 10.086], [7.638, 3.623, 1.843]]}}, "run_times": ["r²SCAN response to a field in our DFT code, 4 runs (97 to 102 atoms): 27 to 36 s each on one H100."]}